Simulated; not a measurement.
{"formula": "CsKMgF4", "space_group": "I4mm", "property": "relaxed structure and formation energy", "method": {"name": "r²SCAN", "program": "dft", "known_error": "On oxides and halides in our tests, it missed measured formation enthalpies by 0.07 eV per atom and volumes by 1% on average. Its competing phases and elements may have used any of our builds. Put on one zero, their energies agreed within 0.13 meV per atom in nine of ten, but about one magnetic run in fifty ended in another state."}, "notes": ["A learned potential took the relaxation's first steps, and DFT finished it. No distortion of lower symmetry was looked for, except any that an order of spins or orbitals brings, so the crystal may be unstable against one.", "The hull is built from a list of measured and predicted phases of these elements, in the same method. Most of those were relaxed by a learned potential and then loosely by DFT, which in a few left the potential's cell as it was.", "A label such as F1 counts that element's sites, in the structure's order.", "The formation energy is relative to bcc Cs, bcc K, hcp Mg and F₂ molecules.", "Our list of phases has no other structure of this formula, so none was compared.", "The gap of a halide in r²SCAN is typically 25 to 35% too narrow, by our tests."], "structure": {"cell": {"a": 4.067, "c": 14.489}, "sites": [["Cs", "2a", 0, 0, 0], ["K", "2a", 0, 0, 0.2872], ["Mg", "2a", 0, 0, 0.6603], ["F", "2a", 0, 0, 0.5239], ["F", "2a", 0, 0, 0.7972], ["F", "4b", 0, 0.5, 0.1632]], "relaxed_in": "r²SCAN", "before_relaxation": {"source": "a calculated one from the Alexandria database", "space_group": "I4mm", "cell": {"a": 4.133, "c": 14.628}, "sites": [["Cs", "2a", 0, 0, 0], ["K", "2a", 0, 0, 0.2878], ["Mg", "2a", 0, 0, 0.6612], ["F", "2a", 0, 0, 0.5229], ["F", "2a", 0, 0, 0.7982], ["F", "4b", 0, 0.5, 0.1625]]}}, "values": {"formation_energy_eV_per_atom": -3.348, "energy_above_hull_meV_per_atom": 24, "cohesive_energy_eV_per_atom": 4.31, "band_gap_eV": 6.78, "gap_is_direct": false, "least_direct_gap_eV": 7.05, "density_g_per_cm3": 3.77, "volume_Å3_per_atom": 17.12, "magnetic_order": "none", "dimensions_of_bonding": 3, "is_polar": true, "nearest_neighbours_Å": {"Mg–F": 1.98, "K–F": 2.71, "Cs–F": 2.9}, "neighbours": {"Cs": "9 F (4 at 2.90, 1 at 2.94 and 4 at 3.12 Å)", "K": "9 F (4 at 2.71, 4 at 2.88 and 1 at 3.43 Å) and 4 Mg at 3.41 Å", "Mg": "6 F (2 at 1.98 and 4 at 2.03 Å) [MgF₆ octahedron]", "F1": "1 Mg at 1.98 Å, 4 Cs at 2.90 Å and 1 K at 3.43 Å", "F2": "1 Mg at 1.98 Å, 4 K at 2.88 Å and 1 Cs at 2.94 Å", "F3": "2 Mg at 2.03 Å (178° apart), 2 K at 2.71 Å and 2 Cs at 3.12 Å"}, "shortest_distances_of_other_pairs_Å": {"Cs–Mg": 3.7}, "lowest_mixture_of_other_formulas": [{"formula": "KMgF3", "space_group": "Pm-3m", "share_of_atoms": 0.714, "formation_energy_eV_per_atom": -3.577, "structure_is_from": "the Materials Project"}, {"formula": "CsF", "space_group": "Fm-3m", "share_of_atoms": 0.286, "formation_energy_eV_per_atom": -2.856, "structure_is_from": "the Materials Project"}], "energy_above_that_mixture_meV_per_atom": 24}, "notes_on_the_results": {"notes": ["Through its 6 F, Mg shares corners with 4 Mg (Mg–F–Mg 178°). That count leaves out Cs and K.", "No moments survive from a start with parallel spins.", "The band gap is indirect, from the zone-boundary point k = (0.5, 0.5, 0) to Γ. The least direct gap lies at Γ. Here k is in the reciprocal axes of the conventional cell."]}, "run_times": {"relaxation_and_ground_state": ["The learned potential PET-MAD, first guess at the structure, which DFT may not use (7 atoms): 10 s on 4 vCPUs (AMD EPYC).", "r²SCAN single point, 2 runs (7 atoms): 9 s (72 k-points, spin-polarised) and 12 s (400 k-points) on 4 vCPUs (Intel Xeon).", "r²SCAN relaxation (7 atoms, 72 k-points, 4 steps): 9 s on 4 vCPUs (Intel Xeon).", "r²SCAN single point with band energies, 2 runs (7 atoms, 72 k-points): 6 s (bands at 54 k-points) and 8 s (bands at 7 k-points) on 4 vCPUs.", "Together these used 3.6 vCPU-minutes."]}}